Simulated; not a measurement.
{"formula": "BiOCl", "space_group": "P4/nmm", "property": "point defect", "of": {"defect": "Bi vacancy"}, "method": {"name": "r²SCAN+rVV10 supercell at one k-point, searched from several starting structures in PBEsol, corrected for its size, and set against HSE06's band edges", "program": "VASP 6.6.1, with our DFT code for the band edges and the permittivity, and pydefect 0.10.1 for the correction"}, "notes": ["Charges from +3 to −3 were calculated, in a supercell of 48 atoms whose images lie 10.7 Å apart. There, at one mean-value k-point, away from Γ, VASP relaxed 55 defect structures with PBEsol, and then, with r²SCAN+rVV10, the best at each charge that the defect held. A relaxation stops, often at its first step in the second functional, once it is predicted to gain under 4 meV more in the first or 8 meV in the second, and that gain is counted. One that runs out of steps may have up to 50 meV left. The size correction (after Kumagai and Oba) uses a static permittivity of 12 to 59 by axis.", "At a charge of −1 or above, the vacancy's holes can bond the anions around it in many ways. So further starting structures brought those anions together, or moved one towards the empty site. The most promising new structures, if any, were also relaxed in r²SCAN+rVV10, and count where it finds them clearly lower. A still lower one isn't ruled out.", "The remaining notes are on the crystal's structure and ground state.", "Without spin–orbit coupling, a wide gap in r²SCAN+rVV10 of an oxide of Bi is typically within about 10% of the measured edge of absorption.", "With spin–orbit coupling a gap in r²SCAN+rVV10 is usually too narrow, so it needn't be nearer the real one than the gap without."], "caution": "Some of these results are doubtful; see the notes after them.", "structure": {"origin_choice": 2, "cell": {"a": 3.887, "c": 7.377}, "sites": [["Bi", "2c", 0.25, 0.25, 0.17], ["O", "2a", 0.75, 0.25, 0], ["Cl", "2c", 0.25, 0.25, 0.6492]], "relaxed_in": "r²SCAN+rVV10", "starting_structure": "a measured one from the Crystallography Open Database"}, "values": {"host_band_gap_eV": 3.58, "stable_charges": [1, -3], "further_charges_may_be_stable": true, "transition_levels": [{"charges": "+1/-3", "above_valence_band_eV": 1.09, "below_conduction_band_eV": 2.49}], "formation_energy_with_fermi_level_at_valence_band_top_eV": {"+1": 3.54, "0": 5.09, "-1": 6.09, "-3": 7.9}, "formation_energy_with_fermi_level_in_mid_gap_eV": 2.53, "growth_for_these_energies": {"favours_the_defect": "most", "chemical_potentials_from_elements_at_0_K_eV": {"Bi": -2.21}, "in_equilibrium_with": ["Cl₂ gas at 1000 K and 1 bar", "O₂ gas at 1000 K and 1 bar"]}, "opposite_growth": {"chemical_potentials_from_elements_at_0_K_eV": {"Bi": 0.0}, "in_equilibrium_with": ["elemental Bi"], "adds_to_formation_energy_eV": 2.21}, "capture_of_a_carrier": {"charge_before": 1, "captures": "electron", "zero_phonon_line_eV": 2.03, "relaxation_energy_eV": 2.63, "mean_phonon_energy_meV": 32, "huang_rhys_factor": 83.2, "classical_barrier_to_nonradiative_capture_eV": 0.03, "emission_peak_if_radiative_eV": null, "emission_width_at_300_K_eV": null}}, "ground_state": {"method": "r²SCAN+rVV10", "program": "our DFT code", "energy_above_hull_meV_per_atom": 0, "magnetic_order": "none"}, "notes_on_the_results": {"notes": ["Aligned by the mean electrostatic potential, HSE06's valence-band top lies 0.43 eV below r²SCAN+rVV10's, and its conduction-band bottom 0.18 eV above r²SCAN+rVV10's, whose gap is 2.96 eV with the supercell's settings. These values leave out spin–orbit coupling, which narrows the ground state's gap by 0.33 eV. Unless it is said below, a deep level stays put while those edges move, so its depth changes by that edge's shift.", "The level (+1/−3) takes more than one electron at once (negative U), and there the charge 0 lies 0.46 eV higher, −1 lies 0.37 eV higher and −2 lies 0.19 eV higher with its hole self-trapped (and its self-interaction taken out).", "At a charge of −3, its 4 nearest O (at first 2.31 Å away) move about 0.15 Å outwards. At a charge of +1, one Cl atom nearby moves 2.6 Å, into the empty site, and then has 2 O at 1.62 Å.", "At a charge of −1 it or the atoms near it can rearrange, but the best such structure that was found misses being stable by 0.37 eV where it comes nearest: one Cl atom nearby moves 1.9 Å towards the site, and then has 1 O at 1.70 Å.", "At a charge of +1 the defect can capture an electron from the conduction-band bottom, which frees 2.03 eV. The atoms then move, by 5.8 amu^½ Å in mass-weighted distance, and give 2.63 eV to phonons, which is more than that, so it gives off no light. Of that relaxation, 0.27 eV is the correction for the cell's size, mostly for the ions' polarisation beyond it. The motion and its forces are only those within the cell. By the forces that set off that motion, the phonons' mean energy is 32 meV, and so the Huang–Rhys factor is 83. The two states' parabolas cross 0.03 eV up, which is the classical barrier to capture without light. Any error in HSE06's gap passes into these energies. This capture is at the level (+1/0), 1.55 eV above the valence-band top and 2.03 eV below the conduction-band bottom. That isn't among the levels above, since the state at a charge of 0 misses being stable by 0.46 eV where it comes nearest. In that state, with one unpaired electron and 70% of the atoms' spin on one O and one Cl, one Cl atom nearby moves 2.4 Å, into the empty site, and then has 1 O at 1.65 Å. Stiff modes rule the phonons' mean energy, so the Huang–Rhys factor is a lower bound. In our tests in GaN, this method's emission peaks were 0.15 to 0.9 eV too low.", "These further numbers aren't settled. States at a charge of +3 and +2 aren't counted, since this method can't put a further, loosely held hole on the same footing as the trapped first one. If they are counted, then by r²SCAN+rVV10's own states, at +3, +2, +1, 0, −1, −2 and −3, without the trapped one, (+3/+2) lies 0.23 eV above the valence-band top, and (+2/+1) lies 0.46 eV above the valence-band top.", "With the Fermi level at the valence-band top, the formation energy is 6.99 eV at a charge of −2. By these runs that charge is never stable.", "Cl₂ and O₂ are taken as no richer than at 1000 K and 1 bar, and all else is at 0 K. With the Fermi level less than 0.95 eV below the conduction-band bottom its energy is below zero, so it would form until it had pushed the Fermi level back.", "The size correction reaches 1.8 eV, so the energy at a charge of −3 is less sure. Only the nearest neighbours are listed, so longer bonds may be left out. In such a compound of Bi, HSE06's gap may be too wide as well as too narrow, and the levels' depths err with it. The edges' error also passes into the formation energies of charged states, and of those with a shallow or localised carrier."], "on_the_method": {"known_error": "This sort of defect wasn't checked systematically, but donors' levels deeper than 0.1 eV were 0.4 eV from measured ones on average, and anion vacancies' 0.6 eV; formation energies were 0.5 eV off for Schottky and Frenkel pairs, nearly all in halides, and a like calculation of neutral oxygen vacancies was 0.8 eV off."}}, "run_times": {"this_property": ["Our DFT code, r²SCAN single point, 2 runs (6 atoms): 3 s (72 k-points) and 6 s (384 k-points) on 4 vCPUs (AMD EPYC).", "Our DFT code, r²SCAN single point with band energies, 4 runs (6 atoms, 72 k-points): from 4 s (bands at 10 k-points) to 7 s (bands at 51 k-points) on 4 vCPUs (AMD EPYC), summing to 22 s.", "Our DFT code, HSE06 single point with band energies (6 atoms, 75 k-points, bands at 4 k-points): 16 s on 16 vCPUs (AMD EPYC).", "Our DFT code, r²SCAN single point with band energies (6 atoms, 216 k-points, bands at 4 k-points): 6 s on 4 vCPUs (AMD EPYC).", "Our DFT code, r²SCAN DFPT Γ-point phonons, permittivity and Born charges with their ground state (6 atoms, 72 k-points, further k-points of its own for the field's response): 26 s on 4 vCPUs (AMD EPYC).", "Our DFT code, r²SCAN DFPT Γ-point phonons with their ground state (6 atoms, 300 k-points): 18 s on 16 vCPUs (AMD EPYC).", "pydefect, finite-size charge corrections, 70 runs: 1 to 4 s each on 4 vCPUs (AMD EPYC), summing to 2.6 min.", "Its runs, timed or not, include those on the perfect crystal, and any on an element, but not those behind its hull of competing phases."]}}